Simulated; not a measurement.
{"formula": "CoNi15", "space_group": "P4/mmm", "property": "magnetic ground state among collinear orders", "method": {"name": "r²SCAN", "program": "dft", "known_error": "On metals of V to Ni other than oxides and halides in our tests, it told rightly whether a magnet has a net moment or is an antiferromagnet in 82 of 96, made strong magnets' net moments 14% too large on average, and gave moments to 13 of 22 that have no magnetic order. Its competing phases and elements may have used any of our builds. Put on one zero, their energies agreed within 0.13 meV per atom in nine of ten, but about one magnetic run in fifty ended in another state."}, "notes": ["The moments are spins alone, and a site's is that within a sphere whose radius is about 0.4 of its atom's shortest bond.", "A label such as Ni3 counts that element's sites, in the structure's order.", "Moments that are too large can reverse the polarisation's sign, as they do in iron.", "r²SCAN puts the magnetic metals Cr, Fe and Co too low in energy beside many of their compounds, so one that has been made can seem unstable, most of all where that element is among its competing phases.", "In our tests r²SCAN made most magnetic metals' net moments too large, a few by over half. A weak moment can be several times too large, and even a large one may not be real."], "caution": "Some of these results are doubtful; see the notes after them.", "values": {"magnetic_order": "ferromagnetic", "kind_of_order_is_decided_in_this_method": true, "net_moment_μB_per_formula_unit": 12.77, "magnetisation_T": 0.88, "site_moments_μB": {"Co": 1.98, "Ni3": 0.73, "Ni4": 0.8, "Ni2": 0.79, "Ni5": 0.81, "Ni1": 0.8, "Ni6": 0.8}, "spin_polarisation_at_fermi_level_percent": -74, "list_of_orders_from_another_structure_or_filling": [{"order": "parallel spins", "energy_meV_per_magnetic_atom": 0}, {"order": "spins opposed in none of the Ni–Ni pairs at 2.40 Å, none of the Co–Ni pairs at 2.40 Å and 6% of the Ni–Ni pairs at 2.77 Å (0.7 μB on only 87% of the Ni)", "energy_meV_per_magnetic_atom": 13.7}, {"order": "spins opposed in 2/7 of the Ni–Ni pairs at 2.40 Å, none of the Co–Ni pairs at 2.40 Å and 1/6 of the Ni–Ni pairs at 2.77 Å (0.5 to 0.8 μB on Ni)", "energy_meV_per_magnetic_atom": 24}]}, "structure": {"cell": {"a": 4.923, "c": 6.963}, "sites": [["Co", "1a", 0, 0, 0], ["Ni", "1b", 0, 0, 0.5], ["Ni", "1c", 0.5, 0.5, 0], ["Ni", "1d", 0.5, 0.5, 0.5], ["Ni", "2e", 0, 0.5, 0.5], ["Ni", "2f", 0, 0.5, 0], ["Ni", "8r", 0.2499, 0.2499, 0.2496]], "relaxed_in": "r²SCAN", "starting_structure": "a guess, made by putting other elements into another crystal's structure, and relaxing or resizing it with learned potentials"}, "ground_state": {"method": "r²SCAN", "program": "dft", "energy_above_hull_meV_per_atom": 5}, "notes_on_the_results": {"notes": ["By their coarse meshes of k-points, the list's energies can be several meV off.", "The runs in the list of orders had another structure, spin state or filling of the orbitals than the ground state, so their energies don't measure the coupling of its spins.", "The polarisation is averaged over about 0.1 eV, and is negative since it favours the minority spin.", "The crystal's relaxation began in space group Pm-3m with 16 atoms in the primitive cell, and didn't keep that symmetry.", "This is the lowest state found from seven collinear starts. The list's distances and energies, per Co or Ni atom, are from rougher runs with fewer k-points, on the structure to which parallel spins first relaxed. With the two compared states relaxed and with the full k-points, the best other state of short period (spins opposed in 2/7 of the Ni–Ni pairs at 2.40 Å, none of Co–Ni at 2.40 Å and 1/6 of Ni–Ni at 2.77 Å) lies 40 meV per Co or Ni atom higher. An order that turns over less often, as with two layers up and two down, or unevenly, as with one spin in four, lies closer to parallel spins, at +13.7 meV per Co or Ni atom in the rougher runs, but isn't counted as the best other state. The list leaves out further states, from +34 up.", "Parallel spins gain 108 meV per Co or Ni atom by a distortion that changes the crystal's symmetry, to which an opposed order led, and the comparison allows for that."]}}